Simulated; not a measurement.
{"formula": "Li4SrP2", "space_group": "R-3m", "property": "point defect", "of": {"defect": "interstitial Li"}, "method": {"name": "r²SCAN supercell at one k-point, searched from several starting structures in PBEsol, corrected for its size, and set against HSE06's band edges", "program": "VASP 6.6.1, with our DFT code for the band edges and the permittivity, and pydefect 0.10.1 for the correction"}, "notes": ["Charges from +1 to −1 were calculated, in a supercell of 49 atoms whose images lie 10.2 Å apart. There, at one mean-value k-point, away from Γ, VASP relaxed six defect structures with PBEsol, and then, with r²SCAN, the best at each charge that the defect held. A relaxation stops, often at its first step in the second functional, once it is predicted to gain under 4 meV more in the first or 8 meV in the second, and that gain is counted. One that runs out of steps may have up to 50 meV left. The size correction (after Kumagai and Oba) uses a static permittivity of 13.2 to 17.6 by axis.", "Aligned by the mean electrostatic potential, HSE06's valence-band top lies 0.31 eV below r²SCAN's, and its conduction-band bottom 0.04 eV below r²SCAN's, whose gap is 1.38 eV with the supercell's settings. Unless it is said below, a deep level stays put while those edges move, so its depth changes by that edge's shift.", "Only its likeliest places were calculated, so a lower one may have been missed. Only the nearest neighbours are listed, so longer bonds may be left out.", "The remaining notes are on the crystal's structure and ground state.", "The gap in r²SCAN is typically 20 to 30% too narrow, by our tests."], "values": {"host_band_gap_eV": 1.65, "stable_charges": [1, 0], "transition_levels": [{"charges": "+1/0", "above_valence_band_eV": 1.62, "below_conduction_band_eV": 0.03, "kind": "shallow donor"}], "formation_energy_with_fermi_level_at_valence_band_top_eV": {"+1": -0.53, "0": 1.1}, "formation_energy_with_fermi_level_in_mid_gap_eV": 0.3, "growth_for_these_energies": {"favours_the_defect": "most", "chemical_potentials_from_elements_at_0_K_eV": {"Li": 0.0}, "in_equilibrium_with": ["elemental Li"]}, "opposite_growth": {"chemical_potentials_from_elements_at_0_K_eV": {"Li": -0.92}, "in_equilibrium_with": ["solid Li₂SrP₂ from OQMD"], "adds_to_formation_energy_eV": 0.92}}, "structure": {"cell": {"a": 4.284, "c": 23.526}, "sites": [["Li", "6c", 0, 0, 0.1377], ["Li", "6c", 0, 0, 0.4298], ["Sr", "3a", 0, 0, 0], ["P", "6c", 0, 0, 0.2458]], "relaxed_in": "r²SCAN", "starting_structure": "a calculated one from the Materials Project"}, "ground_state": {"method": "r²SCAN", "program": "our DFT code", "energy_above_hull_meV_per_atom": 0, "magnetic_order": "none"}, "notes_on_the_results": {"notes": ["The level (+1/0) is shallow: no deeper state of its electron was found by a search that began in PBEsol, and a hydrogen-like model with a calculated band mass of 0.45 free-electron masses binds it by roughly 0.029 eV.", "At a charge of +1, it has 8 Li at 2.31 to 2.76 Å and 3 P at 2.77 to 2.82 Å, and one Li atom has moved 1.1 Å away from it.", "With the Fermi level less than 0.53 eV above the valence-band top its energy is below zero, so it would form until it had pushed the Fermi level back."], "on_the_method": {"known_error": "This sort of defect wasn't checked systematically, but donors' levels deeper than 0.1 eV were 0.4 eV from measured ones on average, and anion vacancies' 0.6 eV; formation energies were 0.5 eV off for Schottky and Frenkel pairs, nearly all in halides, and a like calculation of neutral oxygen vacancies was 0.8 eV off."}}, "run_times": {"this_property": ["Our DFT code, r²SCAN single point (7 atoms, 81 k-points): 5 s on 4 vCPUs (AMD EPYC).", "Our DFT code, HSE06 single point with band energies (7 atoms, 196 k-points, bands at 1 k-point): 28 s on 16 vCPUs (Intel Xeon).", "Our DFT code, r²SCAN single point with band energies (7 atoms, 196 k-points, bands at 4 k-points): 3 s on 4 vCPUs (AMD EPYC).", "Our DFT code, r²SCAN DFPT Γ-point phonons, permittivity and Born charges with their ground state (7 atoms, 196 k-points, further k-points of its own for the field's response): 18 s on 16 vCPUs (AMD EPYC).", "pydefect, finite-size charge corrections, 6 runs: 2 to 4 s each on 4 vCPUs, summing to 14 s.", "Its runs, timed or not, include those on the perfect crystal, and any on an element, but not those behind its hull of competing phases."]}}